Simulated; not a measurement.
{"material": "amorphous Tm₁O₁.₀₉N₀.₂₇ on Si", "family": "amorphous insulators on silicon, germanium and other cubic channels", "design": {"channel": "Si", "host": "Tm", "guest": null, "share": 0.3, "nitrogen": 0.2}, "what": "one periodic stack of amorphous Tm₁O₁.₀₉N₀.₂₇ and Si(001), with two interfaces", "formula": "Tm48N16O64Si88", "method": "A stack is periodic, with two abrupt interfaces on Si(001), and has no native oxide, interlayer, hydrogen or fixed charge. The insulator has just enough extra anions to take the electrons of the faces' cut bonds. The insulator was melted and quenched between the faces by the learned potential PET-MAD, with every mass set to 25 u, under restraints that keep the channel whole, its back bonds free of anions, the anions apart and the film unpolarised. Then r²SCAN relaxed it for up to about eight steps at one k-point, with the channel's inner planes held, and lined up the two sides by the potentials at their atoms. The insulator's edges are medians over 6 cells of the glass alone, which PET-MAD quenched and r²SCAN relaxed. They are from PBE0 with 1/ε∞ of exact exchange, in one snapshot of PET-MAD's zero-point and 300 K vibrations. The channel's edges are HSE06's at r²SCAN's lattice, with the valence edge raised as spin–orbit coupling raises r²SCAN's. The code is our DFT code, but for the channel's lattice and spin–orbit shift and the glass's ε∞, which are VASP's.", "check_against_measurements": {"summary": "This method failed its check, against internal photoemission from one group on 12 channels and photoemission from seven groups on silicon. Between channels, a change in the insulator's conduction edge over the channel's valence edge was 0.68 eV off (root mean square), where 0.5 was allowed and predicting no change gives 0.70. A change of insulator was 0.69 eV off for electrons, against 0.64, and 0.87 for holes, against 0.92. Without silica, both were about twice as far off as predicting no change. Against internal photoemission, the conduction edges of insulators other than silica lay 0.5 eV too low on silicon, on average, and 0.5 eV too high on germanium. Barriers for holes were 0.7 eV too high on average, and Al₂O₃'s and HfO₂'s on silicon 0.9 to 2.3 eV too high. Nine of the alloy channels weren't compared, SiGe among them. The channel's gap, which the barrier for electrons subtracts, is unchecked, as are the density, the permittivity and the bonds.", "properties": {}}, "known_limit": "Where our DFT code holds a lanthanide's 4f shell in the core, it uses pslibrary's PAW files with an added f projector. That projector was set by agreement with VASP, so a repeat in VASP isn't wholly independent.", "caveats": ["The potential feels no long-range field, and it sets where the ions near the interface end up, and so the interface's dipole. Melting eight pairs again in r²SCAN moved their mean barriers by up to 0.7 eV, and the standard errors leave that out.", "A stack has a gap if r²SCAN gives it over 0.3 eV at its one k-point. The others are averaged in, and the mean is unsound if they are the majority.", "The learned potential treated Tm as Lu. DFT has Tm with its 4f shell in the core, so the edges leave out any 4f levels.", "By our own rule, a cell is partly crystallised if its cations' strongest Bragg peak is over half a perfect crystal's. Glassy ones have 0.15 to 0.4 of it, and some lie between.", "The hybrid's gaps of these glasses can miss those of real films by about 2 eV either way. Silica's is 9.9 eV against a measured 8.9 (Afanas'ev and Stesmans, 2000)."], "this_stack": {"electron_barrier_ev": 1.471, "hole_barrier_ev": 1.409, "r2scan_gap_at_one_k_point_ev": 0.937}, "mean_of_all_stacks": {"electron_barrier_ev": 1.299, "hole_barrier_ev": 1.587, "percent_with_a_gap": 70.0}, "partly_crystallised": false, "strongest_bragg_peak_of_the_cations": 0.303, "mean_atom_of_the_channel_faces": {"bonds_to_insulator_anions": 2.062, "bonds_to_insulator_cations": 0.0, "bonds_along_the_face": 0.0, "share_with_under_four_bonds": 0.0}, "largest_force_left_ev_angstrom": 0.766, "quench_ps": 13.8, "structure_from_learned_potential": {"lattice_angstrom": [[10.88, 0.0, 0.0], [0.0, 10.88, 0.0], [0.0, 0.0, 30.654]], "sites_fractional": [["Si", 0.0191, 0.0313, 0.4495], ["Si", 0.2302, 0.2373, 0.4369], ["Si", 0.959, 0.4885, 0.4503], ["Si", 0.2722, 0.7609, 0.4408], ["Si", 0.4684, 0.9785, 0.4452], ["Si", 0.7605, 0.2732, 0.4418], ["Si", 0.5166, 0.51, 0.4343], ["Si", 0.7165, 0.7364, 0.4482], ["Si", 0.1118, 0.3862, 0.4023], ["Si", 0.3711, 0.1209, 0.3977], ["Si", 0.1197, 0.8774, 0.404], ["Si", 0.3738, 0.6242, 0.3947], ["Si", 0.6294, 0.3734, 0.3934], ["Si", 0.8753, 0.1271, 0.402], ["Si", 0.6184, 0.8781, 0.4015], ["Si", 0.8642, 0.6304, 0.4027], ["Si", 0.998, 0.2518, 0.356], ["Si", 0.2445, 0.9948, 0.3551], ["Si", 0.9976, 0.7504, 0.358], ["Si", 0.2437, 0.4977, 0.3549], ["Si", 0.4977, 0.2463, 0.354], ["Si", 0.7495, 0.0006, 0.3573], ["Si", 0.5022, 0.7527, 0.3539], ["Si", 0.7535, 0.5051, 0.3535], ["Si", 0.125, 0.125, 0.3106], ["Si", 0.375, 0.375, 0.3106], ["Si", 0.125, 0.625, 0.3106], ["Si", 0.375, 0.875, 0.3106], ["Si", 0.625, 0.125, 0.3106], ["Si", 0.875, 0.375, 0.3106], ["Si", 0.625, 0.625, 0.3106], ["Si", 0.875, 0.875, 0.3106], ["Si", 0.0, 0.0, 0.2662], ["Si", 0.25, 0.25, 0.2662], ["Si", 0.0, 0.5, 0.2662], ["Si", 0.25, 0.75, 0.2662], ["Si", 0.5, 0.0, 0.2662], ["Si", 0.75, 0.25, 0.2662], ["Si", 0.5, 0.5, 0.2662], ["Si", 0.75, 0.75, 0.2662], ["Si", 0.125, 0.375, 0.2218], ["Si", 0.375, 0.125, 0.2218], ["Si", 0.125, 0.875, 0.2218], ["Si", 0.375, 0.625, 0.2218], ["Si", 0.625, 0.375, 0.2218], ["Si", 0.875, 0.125, 0.2218], ["Si", 0.625, 0.875, 0.2218], ["Si", 0.875, 0.625, 0.2218], ["Si", 0.0, 0.25, 0.1775], ["Si", 0.25, 0.0, 0.1775], ["Si", 0.0, 0.75, 0.1775], ["Si", 0.25, 0.5, 0.1775], ["Si", 0.5, 0.25, 0.1775], ["Si", 0.75, 0.0, 0.1775], ["Si", 0.5, 0.75, 0.1775], ["Si", 0.75, 0.5, 0.1775], ["Si", 0.125, 0.125, 0.1331], ["Si", 0.375, 0.375, 0.1331], ["Si", 0.125, 0.625, 0.1331], ["Si", 0.375, 0.875, 0.1331], ["Si", 0.625, 0.125, 0.1331], ["Si", 0.875, 0.375, 0.1331], ["Si", 0.625, 0.625, 0.1331], ["Si", 0.875, 0.875, 0.1331], ["Si", 0.004, 0.9972, 0.0866], ["Si", 0.2513, 0.2488, 0.0882], ["Si", 0.0027, 0.495, 0.0872], ["Si", 0.2506, 0.754, 0.0873], ["Si", 0.4998, 0.0025, 0.0861], ["Si", 0.7548, 0.244, 0.0859], ["Si", 0.5028, 0.4994, 0.0906], ["Si", 0.747, 0.7529, 0.0894], ["Si", 0.1339, 0.3758, 0.0403], ["Si", 0.3568, 0.1125, 0.0425], ["Si", 0.1317, 0.8781, 0.0392], ["Si", 0.3904, 0.635, 0.047], ["Si", 0.6184, 0.3688, 0.0456], ["Si", 0.8836, 0.1182, 0.0385], ["Si", 0.6369, 0.8813, 0.0406], ["Si", 0.8679, 0.6217, 0.0472], ["Si", 0.0271, 0.2283, 0.9953], ["Si", 0.2067, 0.9954, 0.9735], ["Si", 0.9842, 0.7501, 0.003], ["Si", 0.2891, 0.4968, 0.0031], ["Si", 0.4657, 0.2622, 0.0048], ["Si", 0.7926, 0.9656, 0.9903], ["Si", 0.5273, 0.7392, 0.9975], ["Si", 0.7193, 0.5184, 0.0044], ["N", 0.8888, 0.0307, 0.7263], ["O", 0.4728, 0.4542, 0.4819], ["O", 0.2107, 0.3135, 0.9105], ["O", 0.515, 0.0386, 0.4914], ["O", 0.1555, 0.6555, 0.877], ["O", 0.5911, 0.9134, 0.7093], ["Tm", 0.6348, 0.3387, 0.9213], ["Tm", 0.0739, 0.7605, 0.6272], ["O", 0.2868, 0.4828, 0.829], ["Tm", 0.0289, 0.3949, 0.5989], ["Tm", 0.8322, 0.0114, 0.8589], ["O", 0.4516, 0.0631, 0.7799], ["Tm", 0.2869, 0.1997, 0.7861], ["O", 0.9699, 0.0015, 0.4969], ["O", 0.5047, 0.0406, 0.8757], ["N", 0.7366, 0.7741, 0.5005], ["Tm", 0.5985, 0.2092, 0.62], ["O", 0.7068, 0.2164, 0.876], ["O", 0.4681, 0.3181, 0.6487], ["O", 0.525, 0.2031, 0.9586], ["Tm", 0.6843, 0.9282, 0.6429], ["O", 0.625, 0.6237, 0.982], ["N", 0.494, 0.796, 0.9467], ["Tm", 0.703, 0.0675, 0.7394], ["N", 0.3945, 0.5471, 0.5642], ["O", 0.058, 0.2034, 0.6889], ["N", 0.9203, 0.4283, 0.7014], ["O", 0.4293, 0.2722, 0.8279], ["O", 0.1761, 0.4146, 0.6419], ["Tm", 0.6253, 0.9223, 0.5408], ["O", 0.2712, 0.5824, 0.9591], ["Tm", 0.1452, 0.3648, 0.7077], ["O", 0.021, 0.66, 0.9619], ["O", 0.2978, 0.2886, 0.4816], ["O", 0.895, 0.5049, 0.7961], ["Tm", 0.9719, 0.993, 0.5682], ["Tm", 0.2903, 0.4812, 0.9007], ["Tm", 0.9406, 0.8607, 0.7536], ["O", 0.4595, 0.3852, 0.9002], ["O", 0.3233, 0.3186, 0.7318], ["O", 0.9551, 0.5975, 0.6082], ["Tm", 0.2846, 0.6823, 0.8194], ["O", 0.0232, 0.9459, 0.6333], ["Tm", 0.7631, 0.3589, 0.5432], ["Tm", 0.2388, 0.8124, 0.5434], ["O", 0.1302, 0.1388, 0.4596], ["O", 0.3033, 0.8565, 0.8532], ["O", 0.7079, 0.1284, 0.6703], ["Tm", 0.7709, 0.5347, 0.6303], ["O", 0.6826, 0.2387, 0.4849], ["Tm", 0.4371, 0.6902, 0.6161], ["N", 0.8006, 0.7038, 0.7459], ["Tm", 0.4694, 0.4295, 0.7056], ["O", 0.1729, 0.3914, 0.5513], ["Tm", 0.8247, 0.3312, 0.8365], ["Tm", 0.179, 0.1897, 0.5346], ["O", 0.352, 0.2075, 0.5688], ["Tm", 0.3599, 0.1962, 0.8953], ["Tm", 0.502, 0.8931, 0.8257], ["Tm", 0.7456, 0.4465, 0.7465], ["O", 0.7336, 0.0022, 0.9429], ["O", 0.4948, 0.7835, 0.551], ["Tm", 0.8098, 0.6858, 0.8225], ["N", 0.9502, 0.8342, 0.8256], ["Tm", 0.8707, 0.2447, 0.6715], ["N", 0.7316, 0.5483, 0.5578], ["Tm", 0.9672, 0.5996, 0.731], ["O", 0.0057, 0.9896, 0.8925], ["Tm", 0.623, 0.6575, 0.9031], ["Tm", 0.6004, 0.6945, 0.7143], ["Tm", 0.0907, 0.467, 0.818], ["Tm", 0.3094, 0.7625, 0.9183], ["Tm", 0.0546, 0.1992, 0.895], ["O", 0.5878, 0.305, 0.56], ["N", 0.5454, 0.0155, 0.6026], ["O", 0.8936, 0.8547, 0.9773], ["N", 0.7207, 0.2616, 0.7741], ["Tm", 0.2645, 0.695, 0.7159], ["O", 0.045, 0.7964, 0.5571], ["O", 0.3667, 0.8707, 0.4589], ["N", 0.1431, 0.0277, 0.7654], ["N", 0.936, 0.1629, 0.835], ["Tm", 0.3452, 0.0153, 0.6075], ["O", 0.2962, 0.0219, 0.6747], ["Tm", 0.5326, 0.9978, 0.9423], ["O", 0.1096, 0.1157, 0.9695], ["O", 0.0226, 0.1939, 0.5743], ["Tm", 0.5693, 0.6157, 0.5265], ["O", 0.4303, 0.6336, 0.8714], ["O", 0.6093, 0.6204, 0.4523], ["O", 0.6706, 0.4773, 0.866], ["O", 0.6822, 0.995, 0.8075], ["O", 0.218, 0.0014, 0.5507], ["O", 0.9886, 0.5508, 0.4969], ["O", 0.6564, 0.4977, 0.6875], ["O", 0.8476, 0.6543, 0.8948], ["Tm", 0.4875, 0.2366, 0.5094], ["Tm", 0.0037, 0.7877, 0.9031], ["Tm", 0.2823, 0.4977, 0.5093], ["O", 0.329, 0.0381, 0.9448], ["Tm", 0.4067, 0.9555, 0.727], ["N", 0.8191, 0.3371, 0.6111], ["O", 0.763, 0.457, 0.9572], ["O", 0.5604, 0.5172, 0.7669], ["O", 0.0668, 0.764, 0.7016], ["N", 0.4027, 0.6008, 0.6809], ["Tm", 0.8859, 0.6756, 0.5388], ["Tm", 0.1358, 0.9659, 0.8345], ["Tm", 0.1055, 0.0182, 0.6906], ["O", 0.1518, 0.5937, 0.7637], ["O", 0.9856, 0.4007, 0.8733], ["O", 0.1658, 0.8744, 0.9432], ["O", 0.2168, 0.1346, 0.8527], ["O", 0.9681, 0.2991, 0.9532], ["N", 0.385, 0.7829, 0.7635], ["N", 0.27, 0.7988, 0.6131], ["Tm", 0.9882, 0.1621, 0.7684], ["O", 0.7896, 0.927, 0.5816], ["O", 0.1117, 0.3148, 0.7779], ["Tm", 0.3377, 0.3872, 0.6037], ["O", 0.2386, 0.6842, 0.4855], ["Tm", 0.5876, 0.1642, 0.8222], ["Tm", 0.4923, 0.4614, 0.8299], ["Tm", 0.9408, 0.4994, 0.9309], ["O", 0.6432, 0.7676, 0.8481], ["O", 0.635, 0.7304, 0.6446], ["O", 0.38, 0.3803, 0.9882], ["O", 0.8619, 0.3736, 0.4633]]}, "structure_after_r2scan": {"lattice_angstrom": [[10.88, 0.0, 0.0], [0.0, 10.88, 0.0], [0.0, 0.0, 30.654]], "sites_fractional": [["Si", 0.0304, 0.0208, 0.4482], ["Si", 0.2282, 0.239, 0.4397], ["Si", 0.9701, 0.4817, 0.446], ["Si", 0.2787, 0.7589, 0.441], ["Si", 0.4663, 0.9825, 0.4461], ["Si", 0.766, 0.2728, 0.4416], ["Si", 0.5182, 0.507, 0.4349], ["Si", 0.717, 0.7339, 0.4468], ["Si", 0.1151, 0.3803, 0.3998], ["Si", 0.3715, 0.1259, 0.3994], ["Si", 0.1279, 0.8741, 0.402], ["Si", 0.3771, 0.6216, 0.395], ["Si", 0.6327, 0.3723, 0.3938], ["Si", 0.8787, 0.1216, 0.4036], ["Si", 0.617, 0.8784, 0.4022], ["Si", 0.8668, 0.6284, 0.4022], ["Si", 0.9963, 0.2475, 0.3554], ["Si", 0.2486, 0.9976, 0.3548], ["Si", 0.9988, 0.7497, 0.3571], ["Si", 0.2453, 0.4977, 0.3543], ["Si", 0.499, 0.2475, 0.3542], ["Si", 0.7495, 0.0002, 0.3574], ["Si", 0.5026, 0.753, 0.3538], ["Si", 0.7538, 0.5052, 0.3531], ["Si", 0.125, 0.125, 0.3106], ["Si", 0.375, 0.375, 0.3106], ["Si", 0.125, 0.625, 0.3106], ["Si", 0.375, 0.875, 0.3106], ["Si", 0.625, 0.125, 0.3106], ["Si", 0.875, 0.375, 0.3106], ["Si", 0.625, 0.625, 0.3106], ["Si", 0.875, 0.875, 0.3106], ["Si", 0.0, 0.0, 0.2662], ["Si", 0.25, 0.25, 0.2662], ["Si", 0.0, 0.5, 0.2662], ["Si", 0.25, 0.75, 0.2662], ["Si", 0.5, 0.0, 0.2662], ["Si", 0.75, 0.25, 0.2662], ["Si", 0.5, 0.5, 0.2662], ["Si", 0.75, 0.75, 0.2662], ["Si", 0.125, 0.375, 0.2218], ["Si", 0.375, 0.125, 0.2218], ["Si", 0.125, 0.875, 0.2218], ["Si", 0.375, 0.625, 0.2218], ["Si", 0.625, 0.375, 0.2218], ["Si", 0.875, 0.125, 0.2218], ["Si", 0.625, 0.875, 0.2218], ["Si", 0.875, 0.625, 0.2218], ["Si", 0.0, 0.25, 0.1775], ["Si", 0.25, 0.0, 0.1775], ["Si", 0.0, 0.75, 0.1775], ["Si", 0.25, 0.5, 0.1775], ["Si", 0.5, 0.25, 0.1775], ["Si", 0.75, 0.0, 0.1775], ["Si", 0.5, 0.75, 0.1775], ["Si", 0.75, 0.5, 0.1775], ["Si", 0.125, 0.125, 0.1331], ["Si", 0.375, 0.375, 0.1331], ["Si", 0.125, 0.625, 0.1331], ["Si", 0.375, 0.875, 0.1331], ["Si", 0.625, 0.125, 0.1331], ["Si", 0.875, 0.375, 0.1331], ["Si", 0.625, 0.625, 0.1331], ["Si", 0.875, 0.875, 0.1331], ["Si", 0.0038, 0.9965, 0.0874], ["Si", 0.2516, 0.2488, 0.0891], ["Si", 0.003, 0.4938, 0.0881], ["Si", 0.2508, 0.7535, 0.0881], ["Si", 0.4993, 0.0029, 0.0869], ["Si", 0.7548, 0.2433, 0.0869], ["Si", 0.5029, 0.4987, 0.0908], ["Si", 0.7472, 0.7518, 0.09], ["Si", 0.1331, 0.3747, 0.0415], ["Si", 0.3529, 0.1082, 0.0439], ["Si", 0.1296, 0.8749, 0.0408], ["Si", 0.3886, 0.6342, 0.0479], ["Si", 0.6178, 0.3649, 0.0462], ["Si", 0.8811, 0.1172, 0.04], ["Si", 0.6339, 0.8794, 0.042], ["Si", 0.8661, 0.6173, 0.0485], ["Si", 0.0257, 0.2265, 0.9979], ["Si", 0.2025, 0.9907, 0.9766], ["Si", 0.9821, 0.7474, 0.0057], ["Si", 0.2881, 0.4945, 0.0045], ["Si", 0.4622, 0.2574, 0.0074], ["Si", 0.7898, 0.9637, 0.9926], ["Si", 0.5261, 0.7364, 0.9987], ["Si", 0.7182, 0.5148, 0.0057], ["N", 0.8908, 0.0356, 0.7231], ["O", 0.4714, 0.4504, 0.4824], ["O", 0.2092, 0.3026, 0.9186], ["O", 0.5091, 0.043, 0.4929], ["O", 0.1474, 0.6582, 0.8807], ["O", 0.5891, 0.9, 0.7101], ["Tm", 0.6174, 0.3434, 0.9249], ["Tm", 0.0761, 0.7713, 0.626], ["O", 0.2703, 0.4834, 0.8295], ["Tm", 0.0292, 0.4119, 0.6185], ["Tm", 0.8255, 0.0043, 0.8626], ["O", 0.4476, 0.0551, 0.7803], ["Tm", 0.2821, 0.1943, 0.7884], ["O", 0.9992, 0.957, 0.4939], ["O", 0.5018, 0.0316, 0.8768], ["N", 0.7455, 0.7741, 0.4982], ["Tm", 0.5658, 0.1892, 0.6205], ["O", 0.6881, 0.2181, 0.8803], ["O", 0.4625, 0.3188, 0.6531], ["O", 0.5151, 0.1978, 0.9605], ["Tm", 0.6787, 0.9232, 0.6422], ["O", 0.6238, 0.6211, 0.9847], ["N", 0.4931, 0.7908, 0.948], ["Tm", 0.7001, 0.056, 0.7391], ["N", 0.4084, 0.5334, 0.5668], ["O", 0.0663, 0.2243, 0.6668], ["N", 0.9327, 0.4023, 0.7132], ["O", 0.4256, 0.2667, 0.8307], ["O", 0.1835, 0.4733, 0.6581], ["Tm", 0.6227, 0.9182, 0.5388], ["O", 0.2694, 0.5775, 0.9601], ["Tm", 0.1427, 0.3609, 0.7134], ["O", 0.0178, 0.6589, 0.9643], ["O", 0.2828, 0.2992, 0.4859], ["O", 0.8712, 0.4975, 0.8067], ["Tm", 0.9585, 0.0022, 0.5641], ["Tm", 0.266, 0.4748, 0.9009], ["Tm", 0.9558, 0.8636, 0.7532], ["O", 0.4411, 0.3864, 0.9021], ["O", 0.3262, 0.3225, 0.7366], ["O", 0.9518, 0.599, 0.6309], ["Tm", 0.2743, 0.6839, 0.8216], ["O", 0.0219, 0.9567, 0.6292], ["Tm", 0.8002, 0.324, 0.5474], ["Tm", 0.1926, 0.8389, 0.5328], ["O", 0.1307, 0.1366, 0.4619], ["O", 0.2961, 0.8572, 0.8551], ["O", 0.6893, 0.1228, 0.6699], ["Tm", 0.7576, 0.5366, 0.6271], ["O", 0.6872, 0.2382, 0.4844], ["Tm", 0.4378, 0.7007, 0.611], ["N", 0.819, 0.6996, 0.744], ["Tm", 0.4756, 0.4329, 0.7087], ["O", 0.1675, 0.4007, 0.5653], ["Tm", 0.8153, 0.3328, 0.8445], ["Tm", 0.1655, 0.2108, 0.5374], ["O", 0.3568, 0.2158, 0.5727], ["Tm", 0.3571, 0.1935, 0.8975], ["Tm", 0.4969, 0.8873, 0.8265], ["Tm", 0.7541, 0.4419, 0.7514], ["O", 0.7325, 0.9968, 0.9447], ["O", 0.5322, 0.7586, 0.5527], ["Tm", 0.8101, 0.6891, 0.8211], ["N", 0.9477, 0.841, 0.8266], ["Tm", 0.8602, 0.2404, 0.6751], ["N", 0.7597, 0.5299, 0.5533], ["Tm", 0.9677, 0.6019, 0.7103], ["O", 0.0006, 0.9879, 0.8961], ["Tm", 0.6222, 0.6561, 0.9032], ["Tm", 0.6081, 0.6897, 0.7115], ["Tm", 0.0725, 0.4685, 0.8139], ["Tm", 0.3055, 0.7615, 0.9197], ["Tm", 0.052, 0.197, 0.8985], ["O", 0.6162, 0.2704, 0.562], ["N", 0.5221, 0.9877, 0.605], ["O", 0.8907, 0.8527, 0.9812], ["N", 0.7291, 0.2508, 0.7768], ["Tm", 0.2629, 0.6787, 0.7149], ["O", 0.0202, 0.7879, 0.5587], ["O", 0.3635, 0.8755, 0.4609], ["N", 0.132, 0.0353, 0.7662], ["N", 0.925, 0.1613, 0.8407], ["Tm", 0.3223, 0.0047, 0.6072], ["O", 0.2843, 0.0067, 0.6749], ["Tm", 0.5297, 0.9937, 0.943], ["O", 0.106, 0.1124, 0.9731], ["O", 0.9724, 0.2002, 0.5508], ["Tm", 0.5849, 0.5915, 0.5269], ["O", 0.4227, 0.6359, 0.8704], ["O", 0.6112, 0.6175, 0.4531], ["O", 0.6546, 0.475, 0.8707], ["O", 0.6801, 0.9883, 0.8081], ["O", 0.1828, 0.0238, 0.5544], ["O", 0.0181, 0.5435, 0.4912], ["O", 0.6681, 0.4922, 0.6896], ["O", 0.8427, 0.6555, 0.8962], ["Tm", 0.4934, 0.2437, 0.5124], ["Tm", 0.0006, 0.7875, 0.9057], ["Tm", 0.2772, 0.501, 0.5148], ["O", 0.3254, 0.0285, 0.9472], ["Tm", 0.4001, 0.9455, 0.727], ["N", 0.8368, 0.3467, 0.6175], ["O", 0.7602, 0.4556, 0.9583], ["O", 0.5637, 0.5125, 0.7697], ["O", 0.0826, 0.7789, 0.6989], ["N", 0.4225, 0.6109, 0.6801], ["Tm", 0.8912, 0.6648, 0.5276], ["Tm", 0.1283, 0.9679, 0.8358], ["Tm", 0.0928, 0.0353, 0.6884], ["O", 0.1328, 0.5804, 0.7569], ["O", 0.9931, 0.3989, 0.8763], ["O", 0.1594, 0.8687, 0.9471], ["O", 0.2102, 0.1356, 0.8553], ["O", 0.9649, 0.2988, 0.9567], ["N", 0.3699, 0.7765, 0.7647], ["N", 0.2632, 0.8034, 0.5984], ["Tm", 0.9654, 0.1718, 0.7739], ["O", 0.7751, 0.9553, 0.5802], ["O", 0.1086, 0.3056, 0.782], ["Tm", 0.3319, 0.4007, 0.6117], ["O", 0.2442, 0.6868, 0.4867], ["Tm", 0.5861, 0.1593, 0.8226], ["Tm", 0.4795, 0.4611, 0.8319], ["Tm", 0.9373, 0.5017, 0.9322], ["O", 0.6429, 0.7671, 0.849], ["O", 0.6511, 0.7226, 0.6428], ["O", 0.3811, 0.3789, 0.992], ["O", 0.8712, 0.3716, 0.4615]]}, "definitions": "The barrier for holes is the channel's valence edge less the insulator's, and that for electrons is the insulator's conduction edge less the channel's. By our own rule, the glass's valence edge passes over one filled level for every 20 anions, which in oxides usually puts it 0.2 to 0.7 eV under the highest, and with nitrogen can put it further. Its conduction edge passes over up to as many empty levels that are spread over fewer than ten atoms.", "run_times": ["r²SCAN and HSE06 on the channel's crystal in our DFT code (8 atoms): 26 s on 16 vCPUs (Intel Xeon).", "melt, quench and vibrations of the glass with PET-MAD, 6 runs (97 atoms): 1,436 to 1,879 s each on 4 vCPUs (AMD EPYC, Intel Xeon).", "r²SCAN relaxation of the glass in our DFT code, 6 runs (97 atoms): 157 to 690 s each on 16 vCPUs (AMD EPYC, Intel Xeon).", "levels of the glass in our DFT code, once with HSE06 and twice with dielectric-dependent PBE0, 6 runs (97 atoms): 220 to 539 s each on 16 vCPUs (AMD EPYC, Intel Xeon).", "melt and quench of the insulator on the channel with PET-MAD, 10 runs (216 atoms): 531 to 3,846 s each on 16 vCPUs (AMD EPYC, Intel Xeon).", "r²SCAN relaxation of the stack in our DFT code, 10 runs (216 atoms): 130 to 386 s each on 16 vCPUs (AMD EPYC, Intel Xeon)."]}